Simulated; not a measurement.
{"formula": "La3Rh2Sn7", "space_group": "Cmmm", "property": "Mössbauer parameters", "of": {"nucleus": "119Sn"}, "method": {"name": "r²SCAN", "program": "dft", "known_error": "In our tests its isomer shifts missed 27 measured ones by 0.12 mm/s on average, and its splittings were typically a quarter off, and too large for tin(II)."}, "notes": ["The parameters are for atoms at rest. Velocities are for the γ ray of 23.87 keV. The splitting has the sign of eQVzz, for the excited level's tabulated quadrupole moment Q of −132 mb (Stone, IAEA, INDC(NDS)-0833, 2021). A site's number counts its element's sites in the structure's order.", "The isomer shift is against CaSnO₃ or SnO₂, from the density at the nucleus by a straight line that is fitted to the measured shifts of 27 sites. How well it ranks similar crystals hasn't been tested.", "Spin–orbit coupling is left out, which can move the gradients at and beside Sn. In our tests it moved some heavy elements' by next to nothing, and Bi's in Bi₂Se₃ by over half."], "values": {"sites": {"Sn1": {"isomer_shift_mm_per_s": 2.4, "quadrupole_splitting_mm_per_s": -1.05, "Vzz_1e21_V_per_m2": 12.7, "asymmetry": 0.06, "Vzz_axis": "along b"}, "Sn2": {"isomer_shift_mm_per_s": 1.88, "quadrupole_splitting_mm_per_s": -1.11, "Vzz_1e21_V_per_m2": 13.4, "asymmetry": 0.01, "Vzz_axis": "along a"}, "Sn3": {"isomer_shift_mm_per_s": 2.03, "quadrupole_splitting_mm_per_s": -1.96, "Vzz_1e21_V_per_m2": 23.5, "asymmetry": 0.2, "Vzz_axis": "along c"}, "Sn4": {"isomer_shift_mm_per_s": 2.03, "quadrupole_splitting_mm_per_s": -1.94, "Vzz_1e21_V_per_m2": 23.3, "asymmetry": 0.09, "Vzz_axis": "along a"}}, "mean_isomer_shift_mm_per_s": 2.04}, "structure": {"cell": {"a": 4.676, "b": 28.278, "c": 4.667}, "sites": [["La", "2a", 0, 0, 0], ["La", "4j", 0, 0.3173, 0.5], ["Rh", "4i", 0, 0.1287, 0], ["Sn", "2c", 0.5, 0, 0.5], ["Sn", "4i", 0, 0.2198, 0], ["Sn", "4i", 0, 0.4125, 0], ["Sn", "4j", 0, 0.0869, 0.5]], "relaxed_in": "r²SCAN", "starting_structure": "a calculated one from the Alexandria database"}, "ground_state": {"method": "r²SCAN", "program": "dft", "energy_above_hull_meV_per_atom": 1, "magnetic_order": "none"}, "notes_on_the_results": {"notes": ["At Sn1, a coarser mesh of k-points changes the quadrupole splitting by 0.07 mm/s.", "By Löwdin's projections, Sn2's valence shell holds 1.36 s and 2.88 p electrons, of which the p orbital along the axis of Vzz holds 0.84 electrons, and the two across it 1.02 each on average; Sn3's valence shell holds 1.42 s and 2.63 p electrons, of which the p orbital along the axis of Vzz holds 0.75 electrons, and the two across it 0.94 each on average; Sn4's valence shell holds 1.41 s and 2.63 p electrons, of which the p orbital along the axis of Vzz holds 0.75 electrons, and the two across it 0.94 each on average. These counts move charge from anions to cations, so they compare only between sites with like neighbours, and to about 0.03 electron. In our tests an imbalance of under 0.2 electron followed the gradient poorly. In a few test crystals an s electron was worth about +3.6 mm/s of shift, and a p electron −0.4."]}, "run_times": {"this_property": ["r²SCAN single point with electric field gradients, 2 runs (12 atoms): 16 s (288 k-points) and 22 s (630 k-points) on 16 vCPUs (AMD EPYC).", "r²SCAN single point (12 atoms, 288 k-points): 22 s on 16 vCPUs (AMD EPYC).", "Together these used 16 vCPU-minutes."]}}